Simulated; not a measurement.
{"formula": "YbPtSi", "space_group": "Pnma", "property": "orbital make-up of the electronic states", "method": {"name": "r²SCAN, with Löwdin's projections of the states", "program": "our DFT code", "known_error": "In our tests on 61 crystals, our DFT code and VASP agreed within 0.05 eV on a centre and 1 point on a share nine times in ten, but another choice of orbitals often changes a share by 10 to 60% of itself, and typically moves a centre by 0.1 eV, or by 0.3 for an early metal's d and 0.7 for a metal's p."}, "notes": ["Our DFT code projects the states on free atoms' orbitals, made orthogonal by Löwdin's method, and our own script averages over energy, so counts and shares are approximate.", "A shell's centre is the mean energy of the middle 80% of its filled states, over all its element's atoms, and its marks are the means around their 10% and 90% points. Its count includes its share of the bonds, so a formally empty shell has one too.", "Energies are from the Fermi level, and states are counted down to −12 eV, or −17 for Yb 5d and Si 3p. A shell may have gaps between its marks, so its centre is a mean and needn't be a level. Weight in a distant band can pull a mark far out, and the centre too.", "Densities of states are of both spins, and are converged to about 5%, except beside narrow peaks and in dips. Those at the Fermi level are averaged over about 0.1 eV, so beside a steep edge they take in its tail.", "The rest of the states lies in shells that aren't named, such as most elements' outer s, or in no orbital, as between the atoms. Most metals' empty p shells aren't projected on, so their neighbours' counts and shares take in part of that weight.", "The d shell of Yb is wide enough to take in part of the neighbours' states, so its weight in the filled states and at the Fermi level can be too high.", "These states are calculated without spin–orbit coupling, which would split Pt 5d and Yb 4f.", "The remaining notes are on the crystal's structure and ground state.", "r²SCAN binds trivalent Yb too weakly, by about 0.6 eV for each Yb atom beyond its usual error, and divalent YbCl₂ by 0.4, in our tests against measurement. It also puts Yb's filled 4f levels too high, which narrows the gap of a compound of divalent Yb or closes it."], "caution": "The crystal's structure or ground state is in some doubt; see the notes after the results.", "structure": {"cell": {"a": 6.995, "b": 4.293, "c": 7.28}, "sites": [["Yb", "4c", 0.0047, 0.25, 0.1968], ["Pt", "4c", 0.3035, 0.25, 0.9107], ["Si", "4c", 0.1833, 0.25, 0.5855]], "relaxed_in": "r²SCAN", "starting_structure": "a calculated one from the Materials Project"}, "values": {"filled_shells": {"Yb 5d": {"electrons_per_atom": 2.0, "centre_eV": -3.86, "lower_mark_eV": -8.9, "upper_mark_eV": -0.5}, "Yb 4f": {"electrons_per_atom": 13.6, "centre_eV": -0.35, "lower_mark_eV": -0.5, "upper_mark_eV": -0.2}, "Pt 5d": {"electrons_per_atom": 8.9, "centre_eV": -3.98, "lower_mark_eV": -5.5, "upper_mark_eV": -2.1}, "Si 3p": {"electrons_per_atom": 2.8, "centre_eV": -3.44, "lower_mark_eV": -5.9, "upper_mark_eV": -0.6}}, "states_at_the_fermi_level_per_eV_per_atom": 0.94, "mean_states_per_eV_per_atom_in_ranges_from_the_fermi_level": {"−1.5 to 0 eV": 3.51, "−0.3 to 0 eV": 4.89, "0 to 0.3 eV": 0.65, "0 to 1.5 eV": 0.38}, "shares_at_the_fermi_level_percent": {"Yb 4f": 52, "Si 3p": 18, "Yb 5d": 15, "Pt 5d": 9, "the rest": 6}, "states_at_the_fermi_level_per_eV_per_atom_of_its_element": {"Yb 5d": 0.42, "Yb 4f": 1.45, "Pt 5d": 0.27, "Si 3p": 0.51}}, "ground_state": {"method": "r²SCAN", "program": "our DFT code", "energy_above_hull_meV_per_atom": 0, "magnetic_order": "none"}, "notes_on_the_results": {"notes": ["Within 1.5 eV of the Fermi level the density of states, per eV and atom and averaged over about 0.1 eV, is highest (16.98) at −0.35 eV. It stays above half of that from −0.47 to −0.23 eV. Within 1.5 eV of the Fermi level it is lowest (0.21) at +1.35 eV.", "The remaining notes are on the crystal's structure and ground state.", "Spin–orbit coupling takes the ground state's density of states at the Fermi level from 0.94 to 1.89 per eV per atom. So large a change may come from a sharp peak, and is then unreliable."]}, "run_times": {"this_property": ["Our DFT code, r²SCAN single point with density of states (12 atoms, 200 k-points, 1,350-point k-mesh for the density of states): 42 s on 16 vCPUs (AMD EPYC)."]}}